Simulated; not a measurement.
{"formula": "HfTiSbP", "space_group": "P6_3mc", "property": "Mössbauer parameters", "of": {"nucleus": "121Sb"}, "method": {"name": "r²SCAN", "program": "dft", "known_error": "In our tests its isomer shifts missed 16 measured ones by 0.5 mm/s on average, and its quadrupole couplings missed 83 measured ones of various elements, three of them Sb's, by 10% in the median."}, "notes": ["The parameters are for atoms at rest. Velocities are for the γ ray of 37.13 keV. The coupling is eQVzz, for the ground level's tabulated quadrupole moment Q of −543 mb (Stone, IAEA, INDC(NDS)-0833, 2021).", "The isomer shift is against InSb, from the density at the nucleus by a straight line that is fitted to the measured shifts of 16 sites. In our tests that line put InSb itself at +0.47 mm/s, and not at zero. How well it ranks similar crystals hasn't been tested.", "Spin–orbit coupling is left out, which can move the gradients at and beside Hf and Sb. In our tests it moved some heavy elements' by next to nothing, and Bi's in Bi₂Se₃ by over half."], "structure": {"cell": {"a": 3.725, "c": 12.836}, "sites": [["Hf", "2b", "1/3", "2/3", 0], ["Ti", "2b", "1/3", "2/3", 0.2968], ["Sb", "2b", "1/3", "2/3", 0.6547], ["P", "2a", 0, 0, 0.3917]], "relaxed_in": "r²SCAN", "starting_structure": "a calculated one from the Open Quantum Materials Database"}, "values": {"sites": {"Sb": {"isomer_shift_mm_per_s": 1.22, "quadrupole_coupling_mm_per_s": 2.56, "Vzz_1e21_V_per_m2": -5.84, "asymmetry": 0, "Vzz_axis": "along c"}}}, "ground_state": {"method": "r²SCAN", "program": "dft", "energy_above_hull_meV_per_atom": 2, "magnetic_order": "none"}, "notes_on_the_results": {"notes": ["By Löwdin's projections, Sb's valence shell holds 1.56 s and 3.71 p electrons, of which the p orbital along the axis of Vzz holds 1.29 electrons, and the two across it 1.21 each on average. These counts move charge from anions to cations, so they compare only between sites with like neighbours, and to about 0.03 electron. In our tests an imbalance of under 0.2 electron followed the gradient poorly. In a few test crystals an s electron was worth about −19 mm/s of shift, and a p electron +1."]}, "run_times": {"this_property": ["r²SCAN single point with electric field gradients (8 atoms, 3,388 k-points): 15 s on 16 vCPUs (AMD EPYC).", "r²SCAN single point with electric field gradients (8 atoms, 1,445 k-points): 29 s on 4 vCPUs (AMD EPYC).", "r²SCAN single point (8 atoms, 676 k-points): 19 s on 4 vCPUs (AMD EPYC).", "Together these used 7.2 vCPU-minutes."]}}